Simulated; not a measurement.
{"formula": "RbBiOsO6", "space_group": "P312", "property": "band gap", "method": {"name": "HSE06, without phonons or spin–orbit coupling, but for the values that name the coupling", "program": "dft", "known_error": "In our tests on 13 compounds of Ru, Rh or Os without moments, to which it gave under 2.3 eV, HSE06's gap was always wider than the measured one, by 0.35 eV on average."}, "notes": ["HSE06's band edges were sought on its k-mesh, at points where the ground state's bands lie at or near their edges, and where its own levels pointed to a narrower gap. So a place that symmetry doesn't fix is usually taken from those bands, and is only rough.", "The change that spin–orbit coupling makes to the gap is from HSE06 made self-consistent with it.", "Coordinates of k are in the reciprocal axes of the conventional cell."], "structure": {"cell": {"a": 5.603, "c": 6.072}, "sites": [["Rb", "1a", 0, 0, 0], ["Bi", "1d", "1/3", "2/3", 0.5], ["Os", "1f", "2/3", "1/3", 0.5], ["O", "6l", 0.4063, 0.0509, 0.6777]], "relaxed_in": "r²SCAN", "starting_structure": "a calculated one from the Alexandria database"}, "values": {"band_gap_eV": 1.21, "gap_type": "indirect", "valence_top_at": "near k = (0.34, 0.31, 0.16)", "conduction_bottom_at": "near k = (0.17, 0.15, 0.04)", "least_direct_gap_eV": 1.36, "least_direct_gap_at": "near k = (0.65, −0.33, 0.03)", "band_gap_with_spin_orbit_eV": 0.96, "least_direct_gap_with_spin_orbit_eV": 1.16}, "ground_state": {"method": "r²SCAN", "program": "dft", "energy_above_hull_meV_per_atom": 82, "band_gap_eV": 0.82, "band_gap_with_spin_orbit_eV": 0.63, "magnetic_order": "none"}, "notes_on_the_results": {"notes": ["The coupling changes the ground state's gap by at most a third, and on average narrows its direct gaps by under a third of the least one, so the bands are taken not to be inverted by it."]}, "run_times": {"this_property": ["HSE06 single point with band energies (9 atoms, 5×5×5 k-mesh, bands at 7 k-points): 64 s on 16 vCPUs (Intel Xeon).", "HSE06 single point (9 atoms, 5×5×5 k-mesh): 24 s on 16 vCPUs (Intel Xeon).", "HSE06+SOC single point with band energies (9 atoms, 5×5×5 k-mesh, bands at 5 k-points): 4.4 min on 16 vCPUs (AMD EPYC).", "Together these used 94 vCPU-minutes."]}}